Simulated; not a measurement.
{"formula": "HfTaZn4", "space_group": "F-43m", "property": "magnetic ordering temperature, exchange couplings and magnons", "method": {"name": "r²SCAN linear response, with a classical Monte Carlo", "program": "The DFT code and UppASD 6.0.2"}, "notes": ["The spins are turned slightly, with all the electrons free to relax, and the energy is mapped on E = −Σ J e·e over pairs of unit vectors, so a positive J favours parallel spins.", "The model leaves out anisotropy, which can hold a collinear order against a small gain.", "The Curie–Weiss temperature is much rougher than an ordering temperature, and can have the wrong sign where couplings compete.", "A coupling's neighbours are the number of such pairs that an atom of its first site has, on average.", "The values leave out spin–orbit coupling.", "The remaining notes are on the crystal's structure and ground state.", "The magnetic orders were compared without spin–orbit coupling, which is strong on Ta, and can change which is lowest.", "r²SCAN can give a metal moments that are too large, or that the real one lacks, and can choose the wrong order."], "caution": "Some of these results are doubtful; see the notes after them.", "structure": {"cell": {"a": 7.164}, "sites": [["Hf", "4a", 0, 0, 0], ["Ta", "4c", 0.25, 0.25, 0.25], ["Zn", "16e", 0.6246, 0.6246, 0.6246]], "relaxed_in": "r²SCAN", "starting_structure": "a calculated one from the Alexandria database"}, "values": {"neel_temperature_K": null, "mean_field_temperature_K": null, "curie_weiss_temperature_K": 124, "model_keeps_the_order": false, "magnon_bandwidth_meV": null, "mean_spins_with_what_they_induce_μB": {"Hf": 0.44, "Ta": 0.95}, "chief_couplings": [{"pair": "Hf–Ta", "distance_Å": 3.1, "neighbours": 3, "spins": "parallel", "J_meV": 25.2}, {"pair": "Hf–Ta", "distance_Å": 3.1, "neighbours": 1, "spins": "opposed", "J_meV": 2.9}, {"pair": "Hf–Ta", "distance_Å": 5.94, "neighbours": 12, "spins": "75% opposed", "J_meV": -1.6}, {"pair": "Hf–Hf", "distance_Å": 5.07, "neighbours": 6, "spins": "parallel", "J_meV": -1.5}, {"pair": "Hf–Hf", "distance_Å": 5.07, "neighbours": 6, "spins": "opposed", "J_meV": -0.7}, {"pair": "Hf–Hf", "distance_Å": 8.77, "neighbours": 6, "spins": "parallel", "J_meV": 0.7}, {"pair": "Hf–Hf", "distance_Å": 8.77, "neighbours": 18, "spins": "67% opposed", "J_meV": 0.4}, {"pair": "Ta–Ta", "distance_Å": 5.07, "neighbours": 6, "spins": "parallel", "J_meV": -2.8}, {"pair": "Ta–Ta", "distance_Å": 5.07, "neighbours": 6, "spins": "opposed", "J_meV": -1.8}, {"pair": "Ta–Ta", "distance_Å": 8.77, "neighbours": 6, "spins": "parallel", "J_meV": 1.6}, {"pair": "Ta–Ta", "distance_Å": 8.77, "neighbours": 18, "spins": "67% opposed", "J_meV": 0.9}]}, "ground_state": {"method": "r²SCAN", "program": "dft", "energy_above_hull_meV_per_atom": 30, "magnetic_order": "antiferromagnetic"}, "notes_on_the_results": {"notes": ["The state that began with all its spins parallel has moments of quite other sizes, and lies 20 meV per spin above this order in r²SCAN, which is far more than in the model. So its spins don't follow the model, and none of these values can be relied on.", "In this calculation it is a metal.", "All of one atom's couplings add up to: Hf +79.0, Ta +86.0 meV. In such a sum each counts as positive where it favours this order. The model fades them out between 12 and 24 Å, and each sum is of the faded ones, though the chief couplings are given whole. Pairs that the crystal's symmetry relates have different couplings in this order, which no Heisenberg model on a rigid lattice would give. One cause may be that the order strains the cell, so that the pairs' lengths differ from those listed by up to 0.06 Å. The couplings are therefore averaged for all but the magnons, and then add up to: Hf +43.4, Ta +47.9 meV. In the model, parallel spins lie 1.5 meV per spin below this order, with the structure held.", "Cooled in UppASD, the model ends in a spiral or canted state, 1.7 meV per spin below this order. That gain is 7.0% of the cooled state's energy. In that state the Hf–Ta pairs at 3.10 Å that are opposed in this order have a mean cosine of +0.99, and the Hf–Ta pairs at 5.94 Å that are opposed in this order have a mean cosine of +0.88.", "In a classical Monte Carlo (UppASD) the cooled state orders at 46 K, against 190 K in mean field. Since that state isn't the collinear order that was calculated, neither of its temperatures is given as a value. Couplings from small turns may not hold so far from the calculated order, so they suggest only that turning some spins would lower it. Moments this small change their size as they turn, which the model leaves out, so the temperatures may be wrong by a factor of two or more.", "The response is on a k-mesh of 500 points, with a smearing of 0.1 eV.", "A metal's distant couplings converge slowly. In our test on 142 metals of up to 16 atoms, by the force theorem, a k-mesh 1.5 times as fine, with the couplings faded out by 36 Å, changed the mean-field temperature by a median 1%. It changed those stiffnesses and magnon speeds that we would give as values by a median 3%, and one in ten by over 14%, and it reversed the order's stability against small turns in 9 of the metals.", "The remaining notes are on the crystal's structure and ground state.", "In its magnetic order, a distortion strains the crystal by up to 0.7% and shifts atoms by up to 0.02 Å, which is averaged out in the structure that is given."]}, "run_times": {"this_property": ["r²SCAN single point (12 atoms, 108 k-points, spin-polarised, light settings): 16 s on 4 vCPUs (Intel Xeon).", "r²SCAN single point with exchange couplings (12 atoms, 500 k-points, spin-polarised): 15 min on 16 vCPUs (Intel Xeon).", "UppASD, classical Heisenberg Monte Carlo temperature scan with the model's ground state and spin waves (4 spins and 2,538 couplings per cell, supercells of some thousands of spins): 3.5 min on 4 vCPUs (AMD EPYC).", "Together these used 4.3 vCPU-hours."]}}